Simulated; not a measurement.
{"formula": "CaSn3Te4", "space_group": "Cmmm", "property": "infrared spectrum", "method": {"name": "r²SCAN+rVV10, from the harmonic vibrations at Γ and the Born charges, with the response to a field in r²SCAN", "program": "dft", "known_error": "In our tests of r²SCAN on 200 measured infrared and Raman lines of 41 crystals, half of the frequencies were within 1.6% and nine in ten within 7%, soft ones worst, but no intensity was compared with a measurement."}, "notes": ["By symmetry, the optical modes are 2Ag + 2B1g + B2g + B3g, seen in Raman spectra alone; 4B1u + 5B2u + 5B3u, seen in infrared spectra alone; and Au, seen in neither.", "Only a few kinds of bond are examined in naming a mode's motion, so it may also stretch others.", "The lines are at their harmonic, transverse frequencies, and a negative one is imaginary. Stability away from Γ wasn't calculated. Intensities are areas, averaged over directions and for a mole of the formula as it's written. A relative one has the largest as 100, and is null where symmetry forbids the line. Brackets give the direction of the field that is absorbed. Only the main shares of the kinetic energy are given.", "The remaining notes are on the crystal's structure and ground state.", "With spin–orbit coupling a gap in r²SCAN+rVV10 is usually too narrow, so it needn't be nearer the real one than the gap without."], "caution": "Some of these results are doubtful; see the notes after them.", "values": {"infrared_active_lines": 14, "strongest_line_cm-1": null}, "structure": {"cell": {"a": 9.003, "b": 12.719, "c": 4.484}, "sites": [["Ca", "2a", 0, 0, 0], ["Sn", "2b", 0.5, 0, 0], ["Sn", "4f", 0.25, 0.25, 0.5], ["Te", "4h", 0.2488, 0, 0.5], ["Te", "4i", 0, 0.2494, 0]], "relaxed_in": "r²SCAN+rVV10", "starting_structure": "a calculated one from the Alexandria database"}, "ground_state": {"method": "r²SCAN+rVV10", "program": "dft", "energy_above_hull_meV_per_atom": 30, "magnetic_order": "none"}, "notes_on_the_results": {"notes": ["In r²SCAN+rVV10 the least direct gap is only 0.29 eV, under our limit of 0.3 eV, below which the response to a field may not be converged. So the spectrum's numbers are only as calculated, and none but the number of lines counts as a value.", "The mode at 15i cm⁻¹ would give the strongest line if its frequency were real. The second strongest line, at 20i cm⁻¹, is 98% as strong as the strongest, so a small error could make them change places.", "The Born charges, as means over directions and each element's atoms, are 2.30 for Ca, 6.10 for Sn and −5.15 for Te. A line's dipole needn't follow from the mean Born charges, since their principal values run from 3.52 to 7.62 for Sn and from −6.77 to −3.55 for Te.", "The lowest frequency is too near zero to tell whether the crystal would distort, since for such a vibration a real one under 20 cm⁻¹ can't be told from an imaginary one.", "The highest longitudinal wave lies at 185 cm⁻¹.", "Spin–orbit coupling closes the gap in r²SCAN+rVV10, so these values, which leave it out, may be far off.", "The remaining notes are on the crystal's structure and ground state.", "In r²SCAN+rVV10, a gap as narrow as this crystal's is often half the real one, or less."]}, "run_times": {"this_property": ["r²SCAN+rVV10 finite-difference Γ-point phonons with their ground state, 2 runs (8 atoms): 75 s (144 k-points) and 2.1 min (600 k-points) on 16 vCPUs.", "r²SCAN DFPT permittivity and Born charges with their ground state (8 atoms, 144 k-points, 686-point k-mesh for the density and further k-points of its own for the field's response): 9.5 min on 16 vCPUs (Intel Xeon).", "Together these used 3.4 vCPU-hours."]}}